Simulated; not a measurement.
{"formula": "PbSO3", "space_group": "P2_1/m", "property": "elastic stiffness", "method": {"name": "r²SCAN, from the stresses under strains of about 1% with the atoms relaxed, at 0 K", "program": "dft", "known_error": "In our tests of r²SCAN on semiconductors and insulators without moments, the bulk modulus was typically 6% from the measured one (167 crystals), and the shear modulus 4%, mostly too high (57)."}, "notes": ["The constants are the independent ones, in Voigt's notation, with x along a and y in the plane of a and b.", "The first three moduli are a polycrystal's, as Hill's means of Reuss's and Voigt's bounds, and they give the sound speeds and the Debye temperature. The hydrostatic bulk modulus is a single crystal's, in the limit of zero pressure. The minimum conductivity is Cahill's estimate of what vibrations alone would carry in the same solid fully disordered, at high temperature, and isn't the crystal's.", "An elastically stable crystal can still have unstable vibrations.", "The values leave out spin–orbit coupling.", "The remaining notes are on the crystal's structure and ground state.", "The gap in r²SCAN is typically 20 to 30% too narrow, by our tests.", "With spin–orbit coupling a gap in r²SCAN is usually too narrow, so it needn't be nearer the real one than the gap without."], "values": {"bulk_modulus_GPa": 60.8, "shear_modulus_GPa": 24.9, "young_modulus_GPa": 65.7, "poisson_ratio": 0.32, "elastically_stable": true, "elastic_constants_GPa": {"C11": 110, "C12": 50.2, "C13": 37.7, "C22": 114, "C23": 33.0, "C33": 100, "C44": 16.1, "C55": 23.9, "C66": 23.8, "C15": 7.7, "C25": 2.6, "C35": 14.4, "C46": 2.3}, "density_g_per_cm3": 6.47, "hydrostatic_bulk_modulus_GPa": 58.7, "bulk_modulus_bounds_GPa": [58.7, 62.9], "shear_modulus_bounds_GPa": [23.4, 26.3], "universal_anisotropy_index": 0.69, "bulk_over_shear_modulus": 2.44, "young_moduli_along_x_y_z_GPa": [81.8, 88.0, 78.4], "linear_compressibilities_along_x_y_z_per_TPa": [4.84, 4.58, 7.61], "longitudinal_sound_speed_km_per_s": 3.81, "transverse_sound_speed_km_per_s": 1.96, "mean_sound_speed_km_per_s": 2.2, "debye_temperature_K": 267, "minimum_lattice_thermal_conductivity_W_per_m_K": 0.72}, "measured": ["Measured: density 6.37 g/cm³ (scotlandite, measured specific gravity)."], "structure": {"cell": {"a": 4.514, "b": 5.345, "c": 6.351, "beta": 105.86}, "sites": [["Pb", "2e", 0.1439, 0.25, 0.2777], ["S", "2e", 0.412, 0.25, 0.8262], ["O", "2e", 0.7625, 0.25, 0.8665], ["O", "4f", 0.301, 0.0243, 0.6743]], "relaxed_in": "r²SCAN", "starting_structure": "a measured one from the Crystallography Open Database"}, "ground_state": {"method": "r²SCAN", "program": "dft", "energy_above_hull_meV_per_atom": 100, "magnetic_order": "none"}, "run_times": {"this_property": ["r²SCAN relaxation in a fixed cell for the elastic constants, 9 runs (10 atoms, 144 k-points): from 6 s (1 step) to 26 s (6 steps) on 16 vCPUs, summing to 2.2 min."]}}